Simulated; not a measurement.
{"formula": "K2Zn2MnS4", "space_group": "C2/m", "property": "refractive index and optical absorption", "method": {"name": "r²SCAN by independent particles, moved to HSE06's gap, without excitons, local fields, phonons or spin–orbit coupling", "program": "dft", "known_error": "We have no test on magnets, and in our tests on 54 other crystals with direct gaps over 1.2 eV, it missed the refractive index measured below the gap by 3% on average."}, "notes": ["In a magnet one shift for all transitions is crude, and those within an ion's own shell, which colour many such crystals, are missing.", "The onsets share the error of HSE06's gap. In our tests on eight chalcogenides of divalent manganese, HSE06 missed the measured gap by 0.3 eV on average, and was about 1 eV too narrow in the one oxide.", "The remaining notes are on the crystal's structure and ground state.", "r²SCAN can choose the wrong magnetic order, or give one to a crystal that really has none."], "caution": "The crystal's structure or ground state is in some doubt; see the notes after the results.", "values": {"refractive_index_at_long_wavelengths": 2.13, "electronic_permittivity": 4.55, "refractive_index_at_589_nm": 2.21, "refractive_index_at_589_nm_by_polarisation": {"nearly perpendicular to the ab plane": 2.16, "along b": 2.23, "at 4° from a": 2.25}, "birefringence_at_long_wavelengths": 0.075, "birefringence_at_589_nm": 0.091, "abbe_number": null, "onset_of_direct_absorption_at_1_per_μm_eV": 3.61, "onset_above_band_gap_eV": 0.93, "onset_of_direct_absorption_at_10_per_μm_eV": 4.44, "direct_absorption_at_589_nm_per_μm": 0, "efficiency_of_an_ideal_solar_cell_0.5_μm_thick_by_direct_absorption_percent": 1.2}, "structure": {"cell": {"a": 15.022, "b": 3.807, "c": 7.348, "beta": 108.2}, "sites": [["K", "4i", 0.1232, 0, 0.537], ["Zn", "4i", 0.3297, 0, 0.0141], ["Mn", "2a", 0, 0, 0], ["S", "4i", 0.211, 0, 0.1828], ["S", "4i", 0.4789, 0, 0.2188]], "relaxed_in": "r²SCAN", "starting_structure": "a calculated one from the Alexandria database"}, "ground_state": {"method": "r²SCAN", "program": "dft", "energy_above_hull_meV_per_atom": 40, "magnetic_order": "antiferromagnetic"}, "notes_on_the_results": {"notes": ["Every transition is moved up by 0.81 eV, which makes the least direct gap 2.67 eV, as in HSE06. That is also its band gap.", "The transition across r²SCAN's least direct gap is forbidden or nearly so: its Kane energy 2|p|²/m is under 0.01 eV. The first transition at that point whose mean Kane energy is 1 eV or more lies 1.33 eV higher.", "Direct absorption that is under 1 per μm, but can still matter in a thick piece, begins at the least direct gap of 2.67 eV.", "Some polarisation reaches 1 per μm at 3.34 eV, and each has done so by 3.89 eV. But they don't all reach it at once until 4.18 eV.", "Up to 10 eV, the mean ε₂, smoothed by 0.1 eV, has a peak of 7.5 at 6.6 eV.", "The mean index rises by 0.0622 from 656 to 486 nm, for an Abbe number of 19.5, which doesn't count, since the crystal absorbs at or near those wavelengths.", "Sunlight (AM1.5G) offers 4.3 mA/cm² above the band gap of 2.67 eV, of which a film 500 nm thick on a mirror, with no reflection at its front, absorbs 0.6. With only the radiative loss of a perfect absorber with that gap, a film's efficiency would be 1.2%.", "The remaining notes are on the crystal's structure and ground state.", "Without a U, the gap in r²SCAN of a compound with moments on an open d shell can be several times too narrow."]}, "run_times": {"this_property": ["HSE06 single point with band energies (18 atoms, 24 k-points, bands at 1 k-point, spin-polarised): 53 s on 16 vCPUs (Intel Xeon).", "r²SCAN single point with independent-particle optics (18 atoms, 120 k-points, 60-point k-mesh for the optics, 166 bands, k·p interpolation between the k-points, spin-polarised): 90 s on 16 vCPUs (Intel Xeon).", "r²SCAN single point with independent-particle optics (18 atoms, 120 k-points, 1 k-point for the optics, 40 empty bands, spin-polarised): 39 s on 16 vCPUs (Intel Xeon).", "Together these used 49 vCPU-minutes."]}}